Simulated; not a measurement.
{"formula": "HgCd3Se4", "space_group": "P-43m", "property": "second-order optical susceptibility", "method": {"name": "r²SCAN perturbation theory to third order, for the electrons at low frequency with the ions held, on the structure from r²SCAN+rVV10", "program": "The DFT code, with our own scripts for the figures over directions", "known_error": "The error of these figures isn't known, since our tests against measurement counted no such run."}, "notes": ["The response has local fields but no excitons, and keeps r²SCAN's own gap, which is about 0.6 eV on its k-mesh, though a mesh can miss the band edges.", "A direction in square brackets is a lattice vector's.", "The values leave out spin–orbit coupling.", "The remaining notes are on the crystal's structure and ground state.", "Without spin–orbit coupling, a narrow gap in r²SCAN+rVV10 of a compound of Sb, Te, Hg or Tl can be too wide as well as too narrow.", "With spin–orbit coupling a gap in r²SCAN+rVV10 is usually too narrow, so it needn't be nearer the real one than the gap without."], "caution": "Some of these results are doubtful; see the notes after them.", "structure": {"cell": {"a": 6.112}, "sites": [["Hg", "1a", 0, 0, 0], ["Cd", "3c", 0, 0.5, 0.5], ["Se", "4e", 0.2516, 0.2516, 0.2516]], "relaxed_in": "r²SCAN+rVV10", "starting_structure": "a calculated one from the Alexandria database"}, "values": {"powder_d_pm_per_V": null, "largest_d_with_pump_and_harmonic_polarised_alike_pm_per_V": null}, "ground_state": {"method": "r²SCAN+rVV10", "program": "dft", "energy_above_hull_meV_per_atom": 9, "magnetic_order": "none"}, "notes_on_the_results": {"notes": ["This run failed a check, so its figures are only in these notes, as calculated, and aren't given as values. In r²SCAN+rVV10 the least direct gap is only 0.56 eV, which is too small for us to rely on a response of third order.", "d = χ⁽²⁾/2 in pm/V, with x, y and z along a, b and c: d₁₄ = +76.0, and symmetry gives the rest.", "Kurtz and Perry's root mean square over orientations, as for a powder, is 64.3 pm/V. With the pump and its harmonic polarised alike, d reaches 87.8 pm/V, along [111].", "The electrons' refractive index at low frequency is 2.791. Miller's ratio, the powder's d over the cube of the mean susceptibility of 6.79, is 0.205 pm/V. The run bounds its own numerical error at 0.40 pm/V in an entry of d."]}, "run_times": {"this_property": ["r²SCAN DFPT Raman tensors and χ⁽²⁾ with their ground state (8 atoms, 4×4×4 k-mesh, 9×9×9 k-mesh for the density and further k-points of its own for the field's response): 2.8 min on 16 vCPUs (AMD EPYC)."]}}